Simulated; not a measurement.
{"formula": "Mg6Ni2Ag", "space_group": "Immm", "property": "relaxed structure and formation energy", "method": {"name": "r²SCAN", "program": "dft", "known_error": "On alloys and other crystals with few anions or none in our tests, it missed measured formation enthalpies by 0.05 eV per atom and volumes by 1.5% on average. Its competing phases and elements may have used any of our builds. Put on one zero, their energies agreed within 0.13 meV per atom in nine of ten, but about one magnetic run in fifty ended in another state."}, "notes": ["A learned potential took the relaxation's first steps, and DFT finished it. No distortion of lower symmetry was looked for, except any that an order of spins or orbitals brings, so the crystal may be unstable against one.", "The hull is built from a list of measured and predicted phases of these elements, in the same method. Most of those were relaxed by a learned potential and then loosely by DFT, which in a few left the potential's cell as it was.", "In our tests the cohesive energies of 22 transition metals missed by 0.4 eV per atom on average, and a compound carries its elements' errors in proportion.", "The states at the Fermi level are averaged over about 0.1 eV.", "A label such as Mg1 counts that element's sites, in the structure's order.", "The formation energy is relative to hcp Mg, ferromagnetic fcc Ni and fcc Ag.", "Our list of phases has no other structure of this formula, so none was compared."], "values": {"formation_energy_eV_per_atom": -0.113, "energy_above_hull_meV_per_atom": 23, "cohesive_energy_eV_per_atom": 2.61, "band_gap_eV": 0.0, "states_at_fermi_level_per_eV_per_atom": 0.41, "unenhanced_sommerfeld_coefficient_mJ_per_K2_per_mol_of_atoms": 0.96, "density_g_per_cm3": 3.82, "volume_Å3_per_atom": 17.94, "magnetic_order": "none", "dimensions_of_bonding": 3, "is_polar": false, "nearest_neighbours_Å": {"Ni–Ni": 2.28, "Mg–Ni": 2.56, "Mg–Ag": 2.82}, "neighbours": {"Mg1": "3 Ni (1 at 2.56 and 2 at 2.64 Å), 1 Ag at 2.98 Å and 10 Mg at 3.06 to 3.46 Å", "Mg2": "2 Ni at 2.56 and 2.71 Å, 2 Ag at 2.82 and 2.88 Å and 9 Mg at 3.06 to 3.37 Å", "Mg3": "3 Ni (2 at 2.67 and 1 at 2.76 Å), 2 Ag at 2.84 and 3.19 Å and 9 Mg at 3.05 to 3.39 Å", "Ni1": "1 Ni at 2.45 Å, 8 Mg (2 at 2.56, 4 at 2.64 and 2 at 2.76 Å) and 1 Ag at 2.89 Å", "Ni2": "1 Ni at 2.28 Å and 8 Mg (2 at 2.56, 4 at 2.67 and 2 at 2.71 Å)", "Ag1": "8 Mg (4 at 2.82 and 4 at 2.84 Å) and 2 Ni at 2.89 Å", "Ag2": "12 Mg (4 at 2.88, 4 at 2.98 and 4 at 3.19 Å) [icosahedron]"}, "lowest_mixture_of_other_formulas": [{"formula": "Mg2Ni", "space_group": "P6_222", "share_of_atoms": 0.667, "formation_energy_eV_per_atom": -0.123, "structure_is_from": "the Materials Project"}, {"formula": "Mg2Ag", "space_group": "Fd-3m", "share_of_atoms": 0.333, "formation_energy_eV_per_atom": -0.16, "structure_is_from": "Alexandria"}], "energy_above_that_mixture_meV_per_atom": 23}, "structure": {"cell": {"a": 8.236, "b": 8.534, "c": 9.189}, "sites": [["Mg", "8l", 0, 0.2029, 0.171], ["Mg", "8m", 0.2951, 0, 0.2459], ["Mg", "8n", 0.3147, 0.2812, 0], ["Ni", "4e", 0.1487, 0, 0], ["Ni", "4i", 0, 0, 0.3759], ["Ag", "2b", 0, 0.5, 0.5], ["Ag", "2d", 0.5, 0, 0.5]], "relaxed_in": "r²SCAN", "before_relaxation": {"source": "a calculated one from the Alexandria database", "space_group": "Immm", "cell": {"a": 8.251, "b": 8.616, "c": 9.301}, "sites": [["Mg", "8l", 0, 0.2027, 0.1708], ["Mg", "8m", 0.2958, 0, 0.2465], ["Mg", "8n", 0.3149, 0.282, 0], ["Ni", "4e", 0.1499, 0, 0], ["Ni", "4i", 0, 0, 0.3747], ["Ag", "2b", 0, 0.5, 0.5], ["Ag", "2d", 0.5, 0, 0.5]]}}, "notes_on_the_results": {"notes": ["No lower state came from starting with parallel or opposed spins."]}, "run_times": {"relaxation_and_ground_state": ["The learned potential PET-OMat, first guess at the structure, which DFT may not use (18 atoms): 7 s on 4 vCPUs (Intel Xeon).", "r²SCAN single point, 3 runs (18 atoms): from 14 s (96 k-points, light settings) to 22 s (108 k-points, light settings) on 4 vCPUs (Intel Xeon), summing to 56 s.", "r²SCAN single point, 9 runs: from 7 s to 45 s (both of those: 18 atoms, 108 k-points, spin-polarised, light settings) on 16 vCPUs, summing to 2.8 min.", "r²SCAN relaxation (18 atoms, 5×5×5 k-mesh, 6 steps): 11 s on 16 vCPUs (AMD EPYC).", "r²SCAN single point with band energies (18 atoms, 192 k-points, bands at 153 k-points): 17 s on 16 vCPUs (AMD EPYC).", "Together these used 56 vCPU-minutes."]}}